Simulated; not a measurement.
{"formula": "FeCo2Ni", "space_group": "I-4m2", "property": "magnetic ground state among collinear orders", "method": {"name": "r²SCAN", "program": "dft", "known_error": "On metals of V to Ni other than oxides and halides in our tests, it told rightly whether a magnet has a net moment or is an antiferromagnet in 82 of 96, made strong magnets' net moments 14% too large on average, and gave moments to 13 of 22 that have no magnetic order. Its competing phases and elements may have used any of our builds. Put on one zero, their energies agreed within 0.13 meV per atom in nine of ten, but about one magnetic run in fifty ended in another state."}, "notes": ["The moments are spins alone, and a site's is that within a sphere whose radius is about 0.4 of its atom's shortest bond.", "A label such as Co1 counts that element's sites, in the structure's order.", "Moments that are too large can reverse the polarisation's sign, as they do in iron.", "r²SCAN puts the magnetic metals Cr, Fe and Co too low in energy beside many of their compounds, so one that has been made can seem unstable, most of all where that element is among its competing phases.", "In our tests r²SCAN made most magnetic metals' net moments too large, a few by over half. A weak moment can be several times too large, and even a large one may not be real."], "caution": "Some of these results are doubtful; see the notes after them.", "structure": {"cell": {"a": 3.557, "c": 6.912}, "sites": [["Fe", "2a", 0, 0, 0], ["Co", "2b", 0, 0, 0.5], ["Co", "2c", 0, 0.5, 0.25], ["Ni", "2d", 0, 0.5, 0.75]], "relaxed_in": "r²SCAN", "starting_structure": "a calculated one from the Alexandria database"}, "values": {"magnetic_order": "ferromagnetic", "kind_of_order_is_decided_in_this_method": true, "net_moment_μB_per_formula_unit": 7.0, "magnetisation_T": 1.87, "site_moments_μB": {"Fe": 2.94, "Co1": 1.97, "Co2": 1.85, "Ni": 0.67}, "spin_polarisation_at_fermi_level_percent": -60, "list_of_orders": [{"order": "parallel spins", "energy_meV_per_magnetic_atom": 0}, {"order": "spins opposed in half of the Co2–Fe pairs at 2.48 Å and all of the Co1–Fe pairs at 3.43 Å", "energy_meV_per_magnetic_atom": 176}, {"order": "spins opposed in 1/4 of the Co2–Fe pairs at 2.48 Å and none of the Co1–Fe pairs at 3.43 Å", "energy_meV_per_magnetic_atom": 180}, {"order": "Co opposed to Fe (spins opposed in all of the Co2–Fe pairs at 2.48 Å and all of the Co1–Fe pairs at 3.43 Å)", "energy_meV_per_magnetic_atom": 267}]}, "ground_state": {"method": "r²SCAN", "program": "dft", "energy_above_hull_meV_per_atom": 80}, "notes_on_the_results": {"notes": ["By their coarse meshes of k-points, the list's energies can be several meV off.", "The polarisation is averaged over about 0.1 eV, and is negative since it favours the minority spin.", "Another structure of this formula, one from Alexandria in space group P4/mmm, lies 14 meV per atom below the crystal.", "This is the lowest state found from 15 collinear starts. The list's distances and energies, per Fe or Co or Ni atom, are from rougher runs with fewer k-points, on the structure relaxed from parallel spins. With the two compared states relaxed and with the full k-points, the best other state lies 151 meV per Fe or Co or Ni atom higher. The list leaves out further states, from +188 up."]}}